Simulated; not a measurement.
{"fragment": "CoH(tmeda)Cl", "formula": "CoC6H17N2Cl", "abbreviations": {"tmeda": "tetramethylethylenediamine, C6H16N2"}, "face": "Co(0001)", "about": "Part of a network of reactions for the thermal atomic layer deposition of Co on itself. The slab was cut from the crystal at rev-vdW-DF2's lattice (a = 2.478, c = 4.003 Å), and is 6.0 Å thick, with its lowest 50% of atoms held. It's a magnet in rev-vdW-DF2, with up to 1.7 μB on an atom, and the learned potentials that proposed its structures take no spin. In rev-vdW-DF2's tests of this slab with Cl, CO and an adatom, a finer k-mesh than the energies' moved an energy of adsorption by up to 0.02 eV (1.2%), a wider cell (where the site was the same) by 0.01 eV (0.7%), and more held layers by 0.02 eV (0.9%), where the percentages are of those energies' mean size. r²SCAN+rVV10 makes the clean slab a stronger magnet than rev-vdW-DF2 does (1.80 μB an atom against 1.67), and can stand apart on it: counted from CH₄ and H₂, it puts a C atom 0.67 eV higher, against at most 0.13 on the pure metals without spin.", "method": "Plane-wave PAW DFT. rev-vdW-DF2 made the structures and vibrations, from starts that learned potentials proposed, and r²SCAN+rVV10, optB88-vdW and RPBE are single points on those structures. optB88-vdW is close kin to rev-vdW-DF2, so their agreement shows little, and RPBE has no dispersion, so it binds large fragments too weakly. A star marks what is adsorbed. Each fragment is alone in its cell on a clean face, where a film that grows is crowded and rough. Energies are electronic, with no zero-point energy unless they say so. The slab is Co100, with its lowest 50 atoms held, in a cell of 1.33 nm² by 25 Å, with a dipole correction. Its k-mesh is 2×2 shifted for structures and 2×2 shifted for energies, which are extrapolated from a Gaussian smearing of 0.2 eV. Each energy had a search for lower electronic states. rev-vdW-DF2's also tested for a magnet, and the other methods have spin only where it found one. Free molecules and solids were relaxed in rev-vdW-DF2 too, in cells and meshes of their own, and each method has one cutoff for them and the slab. Atoms count as bonded within 1.22 times the sum of their covalent radii plus 0.1 Å, and hollows of different stacking aren't told apart. Wavenumbers are with the slab held still, so by the reduced mass the stretch of a bond to one of its atoms is too low, by up to about half where that atom is much the lighter.", "search": "The learned potential PET-MAD relaxed 112 starts, which were made by docking it at random sites. It then tried 96 changes to the lowest. Another learned potential relaxed 144 more starts. DFT relaxed 4 of the proposed structures.", "known_errors": ["Against 9 binding energies of H, O and small molecules on Ru, Rh and Ir, derived from measurements, the mean absolute error was 0.33 eV (29% of the mean size) in rev-vdW-DF2, 0.49 (43%) in r²SCAN+rVV10, 0.33 (29%) in optB88-vdW and 0.29 (25%) in RPBE. In rev-vdW-DF2, all of them were too strong. RPBE's error is mostly that of NH₃ and two alkanes, which it binds too weakly or not at all. In rev-vdW-DF2, 7 differences between them of over 0.2 eV (0.61 on average) were 25% off, and 100% had the right sign. So rev-vdW-DF2 missed our pass mark (0.2 eV and 25%, with differences under 50% off and 85% right in sign). Trends between faces are barely tested. No measured case had a halogen, a precursor or a large ligand, or was on Mo or a compound.", "In all 26 whole reactions that were checked against tabulated enthalpies (of metal halides, carbonyls and RuO₄), all four methods put the way from the gaseous precursor to the film too far uphill, by a mean 1.6 to 1.9 eV a molecule (47% to 57% of the mean size). Their spread doesn't show this error, and how it's shared among the steps is unknown.", "A random 75 early fragments were searched again, about three times as hard and from another seed. In rev-vdW-DF2 that found a state over 0.1 eV lower (3% of a mean formation energy) in 6 of them, by at most 0.8 eV. The larger ones among them had had about 50 to 65 starts on PET-MAD, where later ones have 112."], "first_starts_that_became_something_else_on_PET-MAD": {"CoH(tmeda)* + Cl*": 87, "Co(tmeda)* + Cl* + H*": 2, "Co(CH3N(CH2)CH3)2Cl* + H*": 1}, "formation_energy_eV": {"reaction": "Co(solid) + 6 CH4(g) + 2 NH3(g) + HCl(g) → CoH(tmeda)Cl* + 7 H2(g)", "rev-vdW-DF2": 2.84, "r²SCAN+rVV10": 2.84, "optB88-vdW": 2.62, "RPBE": 6.39, "range": "3.77 eV, 103% of their mean size (0.22 eV without RPBE)", "signs": "agree"}, "in_rev-vdW-DF2": {"bonded": "Co to 3 Co; Cl to 2 Co; H to 2 Co", "bonds_to_the_slab_Å": {"Co1–Co(s)": [2.31, 2.31, 2.61], "Cl26–Co(s)": [2.38, 2.4], "H27–Co(s)": [1.75, 1.81]}, "own_bonds_Å": {"Co1–N6": 2.28, "C2–N6": 1.48, "N6–C7": 1.48, "N6–C11": 1.48, "C11–C14": 1.51, "Co1–N17": 2.17, "C14–N17": 1.48, "N17–C18": 1.48, "N17–C22": 1.48, "Co1–Cl26": 2.49, "Co1–H27": 1.78}, "bader_charge_e": -0.22, "bader_charges_e": {"Co1": 0.53, "C2": 0.3, "N6": -0.94, "C7": 0.29, "C11": 0.31, "C14": 0.31, "N17": -0.95, "C18": 0.29, "C22": 0.29, "Cl26": -0.56}, "work_function_eV": {"clean": 5.22, "with_it": 3.57}, "d_band_centre_of_the_bonded_atoms_when_clean_eV": -1.39, "moment_of_the_cell_μB": {"clean": 165.6, "with_it": 166.8}, "largest_move_of_a_slab_atom_Å": 0.11, "wavenumbers_cm-1": "38 51 62 72 85 104 117 119 143 170 179 202 203 220 234 248 275 293 298 310 364 392 434 441 453 470 577 648 760 785 823 920 937 985 993 1001 1025 1050 1053 1078 1080 1105 1141 1164 1193 1218 1223 1265 1271 1335 1367 1384 1386 1409 1414 1420 1422 1424 1427 1435 1437 1444 1446 1450 1457 2874 2878 2879 2885 2887 2899 2949 2964 2976 2981 2984 3001 3013 3030 3036 3042", "poses_and_their_eV_above_it_on_the_structures_mesh": [["Co to 3 Co; Cl to 3 Co; H to 2 Co", 0.0], ["Co to 3 Co; Cl to 2 Co; H to 2 Co", 0.0]], "structure_Å": "Co1 0.00 0.00 1.88; C2 1.02 2.25 3.83; H3 1.36 2.77 2.93; H4 0.86 2.99 4.64; H5 1.79 1.54 4.14; N6 -0.25 1.54 3.54; C7 -1.28 2.56 3.27; H8 -2.22 2.07 2.97; H9 -1.46 3.19 4.16; H10 -0.95 3.21 2.44; C11 -0.67 0.73 4.71; H12 -0.44 1.27 5.65; H13 -1.76 0.62 4.67; C14 -0.01 -0.63 4.71; H15 1.08 -0.53 4.71; H16 -0.30 -1.19 5.62; N17 -0.38 -1.40 3.50; C18 -1.80 -1.82 3.55; H19 -2.47 -0.95 3.50; H20 -2.01 -2.45 2.67; H21 -2.00 -2.40 4.47; C22 0.46 -2.62 3.44; H23 0.19 -3.21 2.55; H24 1.52 -2.34 3.37; H25 0.29 -3.24 4.34; Cl26 2.48 -0.05 2.09; H27 -1.56 0.44 1.15; Co(s) -1.64 -0.95 0.08; Co(s) -0.43 1.28 0.00; Co(s) 0.86 -1.00 -0.02; Co(s) 2.07 1.23 0.10; Co(s) 3.34 -0.96 0.06"}, "doubts": ["Some of these results are doubtful; see the notes after them."], "notes_on_the_results": {"doubts": ["In DFT 2 of its 4 starts didn't stay whole, and the lowest of those became CoH(tmeda)* + Cl*, so this minimum may be a high and short-lived one, whose energy is no guide to how strongly the face binds it."]}, "run_times": ["a search for a fragment's poses with the learned potential PET-MAD (127 atoms): 1,637 s on 16 vCPUs (AMD EPYC).", "relaxations with a learned potential, and not DFT (127 atoms): 33 s on one shared H100.", "rev-vdW-DF2 relaxation of a slab, 5 runs (100 to 127 atoms): 225 to 1,264 s each on 16 vCPUs (AMD EPYC).", "rev-vdW-DF2 single point on a slab, with a search for lower electronic states, 4 runs (100 to 127 atoms): 399 to 1,684 s each on 16 vCPUs (AMD EPYC, Intel Xeon).", "r²SCAN+rVV10 single point on a slab, with a search for lower electronic states, 2 runs (100 to 127 atoms): 836 to 1,136 s each on 16 vCPUs (Intel Xeon).", "optB88-vdW single point on a slab, with a search for lower electronic states, 2 runs (100 to 127 atoms): 289 to 1,651 s each on 16 vCPUs (AMD EPYC, Intel Xeon).", "RPBE single point on a slab, with a search for lower electronic states, 2 runs (100 to 127 atoms): 297 to 546 s each on 16 vCPUs (AMD EPYC, Intel Xeon).", "rev-vdW-DF2 force constants of an adsorbate by finite differences in the DFT code, 5 runs (127 atoms): 2,649 to 5,596 s each on 16 vCPUs (AMD EPYC, Intel Xeon)."]}